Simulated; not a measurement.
{"formula": "FeSb2S4", "space_group": "Pnma", "property": "relaxed structure and ground state", "method": {"name": "revPBE", "program": "dft", "in_general": "The crystal is relaxed with density functional theory in a plane-wave PAW code, using revPBE, a GGA functional, with spin. DFT starts from a learned potential's guess (PET-MAD or PET-OMat) where that lies near the starting structure, and from the starting structure too where the guess goes far. A few collinear magnetic orders are tried wherever a moment survives, and the relaxation keeps the starting symmetry unless such an order lowers it. All this is at 0 K, for perfectly ordered crystals, without zero-point energy, spin–orbit coupling, a Hubbard U or long-range dispersion forces."}, "structure": {"cell": {"a": 11.91, "b": 3.828, "c": 15.174}, "sites": [["Fe", "4c", 0.174, 0.25, 0.1776], ["Sb", "4c", 0.0617, 0.25, 0.6291], ["Sb", "4c", 0.3613, 0.25, 0.4546], ["S", "4c", 0.0499, 0.25, 0.2997], ["S", "4c", 0.2238, 0.25, 0.7321], ["S", "4c", 0.2601, 0.25, 0.0307], ["S", "4c", 0.4667, 0.25, 0.5961]], "relaxed_in": "revPBE", "starting_structure": "a measured one from the Crystallography Open Database", "before_relaxation": {"space_group": "Pnma", "cell": {"a": 11.401, "b": 3.758, "c": 14.148}, "sites": [["Fe", "4c", 0.1834, 0.25, 0.1652], ["Sb", "4c", 0.0388, 0.25, 0.6145], ["Sb", "4c", 0.3554, 0.25, 0.4371], ["S", "4c", 0.078, 0.25, 0.3158], ["S", "4c", 0.1955, 0.25, 0.7298], ["S", "4c", 0.2764, 0.25, 0.0055], ["S", "4c", 0.4506, 0.25, 0.5954]]}}, "values": {"volume_Å3_per_atom": 24.71, "density_g_per_cm3": 4.11, "formation_energy_eV_per_atom": -0.169, "band_gap_eV": 0.22, "least_direct_gap_eV": 0.25, "magnetic_order": "antiferromagnetic", "net_spin_moment_μB_per_formula_unit": 0.0, "largest_atomic_spin_moment_μB": 3.14}, "measured": ["Measured at an unlisted temperature: a = 11.401 Å, b = 3.758 Å and c = 14.148 Å (Lemoine et al., Acta Crystallographica C, 1991; COD 9011372). The relaxed volume is 14.1% larger. In the measured cell, the relaxed fractional coordinates put the farthest atom 0.40 Å from its measured place."], "notes_on_the_results": {"notes": ["Relaxed FeSb₂S₄: space group Pnma, 28 atoms in the primitive cell, 24.71 Å³ per atom, 4.11 g/cm³", "Neighbours: Fe has 6 S (4 at 2.37 to 2.45 and 2 at 2.83 Å) [FeS₆ octahedron, uneven bonds, angles 81 to 105°]. Sb1 has 5 S (1 at 2.48, 2 at 2.57 and 2 at 3.22 Å) [SbS₃ trigonal pyramid]. Sb2 has 5 S (1 at 2.49, 2 at 2.66 and 2 at 2.91 Å). S1 has 1 Fe at 2.37 Å and 2 Sb at 2.57 Å. S2 has 2 Fe at 2.41 Å and 1 Sb at 2.48 Å. S3 has 1 Fe at 2.45 Å and 4 Sb (2 at 2.66 and 2 at 3.22 Å). S4 has 3 Sb (1 at 2.49 and 2 at 2.91 Å) and 2 Fe at 2.83 Å. The shortest Fe–Sb distance is 3.76 Å, Fe–Fe 3.83 Å and Sb–Sb 3.83 Å.", "The strongest bonds, judged by their lengths, form a three-dimensional network, which would be layers without the Sb–S bonds of 2.91 Å or more.", "DFT ends in this structure from a learned potential's guess, which lay near the starting structure.", "Formation energy: −0.169 eV per atom, from ferromagnetic bcc Fe (space group Im-3m), rhombohedral Sb (space group R-3m) and orthorhombic S₈ (space group Fddd).", "Magnetism: antiferromagnetic, with no net moment. Spins are opposed in all of the Fe–Fe pairs at 3.83 Å. The moments within atomic spheres, whose radii are about 0.4 of each atom's shortest bond and so grow with it, are Fe ±3.14, S3 ±0.04 μB.", "This is the lowest state found from 22 collinear starts. On one structure close to the final one, rougher runs with fewer k-points give the states these energies in meV per Fe, by the share of Fe–Fe pairs that are opposed: this order (all at 3.83 Å, all at 6.35 Å and half at 7.06 Å), −104; all at 3.83 Å, none at 6.35 Å and half at 7.06 Å, −99; none at 3.83 Å, none at 6.35 Å and all at 7.06 Å, −40; none at 3.83 Å, all at 6.35 Å and all at 7.06 Å, −38; parallel, 0. With each relaxed and with the full k-points, this state lies 74 meV per Fe below parallel spins. The list leaves out further states, from −5.5 up.", "This order shifts atoms by up to 0.09 Å, which is averaged out in the structure above. Before that averaging, Fe has 6 S (4 at 2.37 to 2.45 and 2 at 2.75 to 2.91 Å).", "Band gap (revPBE): 0.22 eV, indirect. The least direct gap is 0.25 eV. That is in the zone of the magnetic cell, which is twice as large as the crystal's primitive cell and folds its bands."]}, "run_times": {"this_calculation": ["The learned potential PET-OMat, first guess at the structure, which DFT may not use (28 atoms): 8 s on 4 vCPUs (Intel Xeon).", "revPBE single point, 2 runs (28 atoms): 17 s (60 k-points, light settings) and 21 s (20 k-points, spin-polarised) on 4 vCPUs (AMD EPYC).", "revPBE single point, 28 runs (spin-polarised): from 10 s (28 atoms, 60 k-points, light settings) to 50 s (56 atoms, 28 k-points, light settings) on 16 vCPUs, summing to 11 min.", "revPBE relaxation, 5 runs (spin-polarised): from 31 s (56 atoms, 16 k-points, 2 steps) to 1.9 min (56 atoms, 16 k-points, 14 steps) on 16 vCPUs, summing to 5.7 min.", "revPBE single point with band energies, 3 runs (56 atoms, 36 k-points, spin-polarised): from 60 s (bands at 15 k-points) to 3.3 min (bands at 64 k-points) on 16 vCPUs (AMD EPYC), summing to 5.3 min.", "Together these used 5.9 vCPU-hours."]}}